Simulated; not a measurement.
{"property": "binding energies and charge levels of a defect pair", "host": "β-Ga₂O₃", "formula": "Ga2O3", "space_group": "C2/m", "defect": "Sn on a site of Ga next to an interstitial H", "symbol": "Sn_Ga–H_i", "method": "The defects' values and the gaps are calculated by DFT, and not measured. The main ones are the hybrid HSE06's, with PBE0's and r²SCAN's beside them where those were obtained. The program is the DFT code, a plane-wave PAW code, at 420 eV, with one mean-value k-point in each supercell. In every functional the cell is held at r²SCAN's lattice, and the host's sites and the distances between them are r²SCAN's. At each charge r²SCAN relaxed many starts in the small cell (sites, bonds made or broken, spins and random moves), and the best of those in the main cell. HSE06 then relaxed the best few at the charges that might be stable, with further starts where a carrier might settle on one atom. PBE0, whose gap is wider, relaxed HSE06's lowest states again. Charged cells have Kumagai and Oba's correction (Phys. Rev. B 89, 195205), by our own code, with the static permittivity. Band edges are the perfect crystal's in the same functional, a hybrid's from a coarse mesh plus r²SCAN's change to a fine one, and they aren't shifted to the measured gap. As a check of the size, r²SCAN's lowest structures were relaxed again in the large cell. There is no spin–orbit coupling, dispersion term or vibrational energy. Each run's spin is collinear and fixed. Open shells with no net spin were tried only on dangling bonds in a covalent crystal, or where some moments had turned over by themselves. Holes on separate anions were mostly tried only with parallel spins, so their net spin is undecided.", "known_error": "Against 60 measured levels of pairs, most of them in Si and none a deep one in an oxide, this method's HSE06 missed by 0.09 eV on average and by at most 0.42, so close levels or spins may be in the wrong order, and 14 of the 60 came out metastable or at or beyond a band's edge. Against 18 measured binding energies HSE06 missed by 0.21 eV on average and by at most 0.74, nearly always binding too strongly. Other functionals' values weren't checked against measurements. Levels in wide-gap oxides and nitrides are probably less sure, since they move with the share of exact exchange. The large cell moved about 95% of r²SCAN's levels and bindings by 0.09 eV or less, though it tends to move a layered host's further. Searching 61 defects again, with three times the random moves, found a lower state in HSE06 for 5 of them, by 0.2 to 0.5 eV, and at 7 of 183 stable charges.", "definitions": "The two parts are nearest neighbours of their kinds of site, and an interstitial lies beside its partner or on an atom beside it. A binding energy is the separate parts' energy less the pair's, so it's positive where they attract. At a fixed charge the parts share it in the cheapest way that their counted states allow, which may leave a hole (h⁺) or an electron (e⁻) to the crystal. At a given Fermi level each has its own stable charge, and electrons come and go at that level. A neutral defect is the lowest of its neutral state and its charged ones with their carriers given to the crystal, at the band's edge or self-trapped. Each charge has the lowest sites, shape and spin that were found for it, so a level may join states on unlike sites. Levels are thermodynamic. Stable charges, structures and unlabelled values are HSE06's. A level at or just beyond an edge is of a localised state, and may lie inside the real gap, above all where HSE06's is too narrow. Another functional's values are for the same charges, from its own valence band, and may lie outside its own gap. They're left out where no such state was obtained in it, or its lowest isn't counted. A state isn't counted if a carrier has over 30% of its weight spread on the far half of the atoms, so shallow, hydrogen-like levels are missing, and such a donor or acceptor shows as charged across the gap. Nor is one in which the host breaks down at an extreme charge, by joining its anions with more holes than the parts bring or by further atoms leaving their sites, though most that have a milder charge's shape do count, as do most pairs with v_O at +2. Such states weren't searched in full. A state's energy is its cell's less the perfect cell's, with its electrons exchanged at the valence band's top and no reservoir for its atoms. Its nearest atoms are in Å from its middle. An atom's moment is the spin in its share of the cell, which can be a neighbour's dangling bond's. A small v is a vacancy.", "band_gap_eV": {"HSE06": 4.18, "PBE0": 4.9, "r2SCAN": 3.03}, "binding_energies": {"at_fixed_charge": [{"reaction": "Sn_Ga(+1) + H_i(+1) → Sn_Ga–H_i(+2)", "binding_eV": {"HSE06": -0.4, "PBE0": -0.4, "r2SCAN": -0.4, "r2SCAN_in_the_large_cell": -0.39}}, {"reaction": "Sn_Ga(+1) + H_i(+1) + 2 e⁻ → Sn_Ga–H_i(0)", "binding_eV": {"HSE06": 0.05}}], "by_fermi_level_in_HSE06": [{"fermi_level": "the host's own trapped hole's", "reaction": "Sn_Ga(+1) + H_i(+1) → Sn_Ga–H_i(+2)", "binding_eV": {"HSE06": -0.4}}, {"fermi_level": "mid-gap", "reaction": "Sn_Ga(+1) + H_i(+1) → Sn_Ga–H_i(+2)", "binding_eV": {"HSE06": -0.4}}, {"fermi_level": "the conduction band's bottom", "reaction": "Sn_Ga(+1) + H_i(+1) + 2 e⁻ → Sn_Ga–H_i(0)", "binding_eV": {"HSE06": 0.05}}], "between_neutral_defects_in_HSE06": {"binding_eV": {"HSE06": 0.05}, "with_their_carriers_in_the_crystal": ["Sn_Ga(+1)", "H_i(+1)"]}}, "stable_charges_in_HSE06": [2, 0], "charge_transition_levels": [{"transition": "(+2/0)", "above_valence_band_eV": {"HSE06": 3.96, "PBE0": 4.35, "r2SCAN": 3.03, "r2SCAN_in_the_large_cell": 3.04}, "below_conduction_band_in_HSE06_eV": 0.22}], "parts_alone": {"Sn_Ga": {"stable_charges_in_HSE06": [1], "charge_transition_levels": []}, "H_i": {"stable_charges_in_HSE06": [1], "charge_transition_levels": [], "levels_at_or_just_beyond_an_edge_in_HSE06": [{"transition": "(+1/-1)", "above_valence_band_eV": {"HSE06": 4.4, "PBE0": 4.79, "r2SCAN": 3.47, "r2SCAN_in_the_large_cell": 3.46}, "below_conduction_band_in_HSE06_eV": -0.21, "below_conduction_band_in_PBE0_eV": 0.12}]}}, "states": [{"method": "HSE06", "charge": 2, "stable_for_fermi_levels_eV": [0.0, 3.96], "net_spin_μB": 0, "structure": "One Sn lies on a 6-fold site of Ga, with 6 O at 2.00 to 2.08 Å. One H lies between the sites, with 1 O at 0.96 Å. Those two atoms are 2.87 Å apart.", "energy_eV": {"HSE06": -2265.234}, "of_which_Kumagai_Oba_correction_eV": 0.769, "nearest_atoms": ["Sn -0.92 0.01 1.10", "H 0.92 -0.01 -1.10", "O 1.88 0.01 -1.20", "O -2.88 0.01 0.70", "O -0.51 1.55 -0.15", "O -0.50 -1.53 -0.15", "O -1.04 -1.52 2.50", "O -1.05 1.55 2.49", "O 1.05 0.01 1.77", "Ga 2.51 0.01 0.62", "Ga 2.29 -1.60 -2.58", "O 0.37 -1.49 -3.14", "Ga 2.28 1.61 -2.57", "O 0.37 1.50 -3.14", "Ga -1.05 -1.55 -1.94", "Ga -1.05 1.56 -1.94"], "next_state_found": {"method": "HSE06", "higher_by_eV": {"HSE06": 0.1}, "net_spin_μB": 0, "structure": "One H lies between the sites, with 1 O at 1.02 Å. One Sn lies on a 6-fold site of Ga, with 6 O at 2.00 to 2.10 Å. Those two atoms are 2.66 Å apart."}}, {"method": "HSE06", "charge": 0, "stable_for_fermi_levels_eV": [3.96, 4.18], "net_spin_μB": 0, "structure": "One Sn lies on a 6-fold site of Ga, with 6 O at 2.01 to 2.11 Å. One H lies between the sites, with 2 Ga at 1.70 to 1.71 Å. Those two atoms are 2.71 Å apart.", "energy_eV": {"HSE06": -2257.316}, "of_which_Kumagai_Oba_correction_eV": 0, "nearest_atoms": ["Sn -0.43 0.00 1.29", "H 0.43 0.00 -1.29", "Ga -0.50 -1.37 -1.68", "Ga -0.50 1.38 -1.68", "O -0.15 -1.65 0.17", "O -0.15 1.65 0.17", "O -2.42 0.00 0.91", "O 1.52 0.00 1.95", "O -0.59 1.52 2.75", "O -0.59 -1.52 2.75", "O 2.55 0.00 -1.12", "O -1.73 0.00 -2.00", "O 0.83 -1.56 -3.03", "O 0.84 1.56 -3.03"], "next_state_found": {"method": "HSE06", "higher_by_eV": {"HSE06": 0.07}, "net_spin_μB": 0, "structure": "One Sn lies on a 6-fold site of Ga, with 6 O at 2.02 to 2.10 Å. One H lies between the sites, with 2 Ga at 1.69 Å. Those two atoms are 3.02 Å apart."}}], "search": {"charges_tried": [-2, -1, 0, 1, 2], "r2SCAN_relaxations_in_the_small_cell": 330, "r2SCAN_relaxations_in_the_main_cell": 29, "HSE06_relaxations": 9}, "host_crystal": {"lattice": "relaxed in r²SCAN", "primitive_cell_Å": ["0.0000 3.0389 0.0000", "-1.3883 0.0000 5.6397", "6.1273 -1.5195 0.0024"], "atoms_Å": ["Ga 0.7000 0.0000 1.6630", "Ga 4.0390 1.5195 3.9792", "Ga 3.9246 0.0000 1.0480", "Ga 0.8144 1.5195 4.5941", "O 1.1667 0.0000 3.4363", "O 3.5723 1.5195 2.2059", "O 2.0360 0.0000 0.3591", "O 2.7030 1.5195 5.2830", "O 5.0319 0.0000 4.2674", "O -0.2929 1.5195 1.3748"], "static_permittivity_in_r2SCAN_xx_yy_zz": [10.2, 10.4, 12.2], "supercells": {"small": {"atoms": 80, "nearest_image_Å": 9.5}, "main": {"atoms": 170, "nearest_image_Å": 12.6, "matrix": [[-2, -2, -1], [-4, 1, 0], [1, -1, -2]], "k_point": [0.23, -0.188, -0.083]}, "large": {"atoms": 340, "nearest_image_Å": 16.3}}}, "notes_on_the_results": {"notes_with_values_in_HSE06_unless_they_name_another_method": ["In HSE06 the host traps a hole by itself, 0.24 eV from the band's edge, so a further one that a defect holds no more than 0.05 eV deeper isn't counted."]}, "run_times": ["search of many r²SCAN relaxations, four at a time, in the small cell, 9 runs (80 to 81 atoms): 736 to 1,219 s each on 16 vCPUs (AMD EPYC).", "r²SCAN relaxation, in the main cell, 30 runs: 52 to 551 s each on 8 vCPUs (AMD EPYC, Intel Xeon).", "HSE06 band edges, in the primitive cell (10 atoms): 16 s on 32 vCPUs (AMD EPYC).", "r²SCAN band edges, in the primitive cell, 2 runs (10 atoms): 4 to 44 s each on 32 vCPUs (AMD EPYC).", "HSE06 relaxation, in the main cell, 10 runs: 7 to 24 s each on one H100.", "r²SCAN relaxation, in the large cell: 58 s on 32 vCPUs (AMD EPYC).", "r²SCAN relaxation, in the large cell, 2 runs: 6 s each on one H100.", "PBE0 relaxation, in the main cell, 3 runs: 6 to 7 s each on one H100.", "PBE0 band edges, in the primitive cell (10 atoms): 13 s on 32 vCPUs (AMD EPYC)."]}